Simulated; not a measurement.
{"formula": "BaAuScSe2S", "space_group": "Cmcm", "property": "effective masses", "method": {"name": "r²SCAN without spin–orbit coupling or phonons, as the bare bands' conductivity masses, averaged over each edge's carriers at 300 K", "program": "The DFT code and BoltzTraP2 26.3.1", "known_error": "In our tests against HSE06 with spin–orbit coupling, r²SCAN's mean masses were 8% off for the electrons of 12 semiconductors and 13% off for the holes of nine, which were mostly too light."}, "notes": ["A carrier's mass is the harmonic mean over directions.", "The distance to the next band is the least at one k-point, among the states within 0.1 eV of the edge.", "Spin–orbit coupling on its heavy atoms can change the masses markedly.", "Coordinates of k are in the reciprocal axes of the conventional cell.", "The remaining notes are on the crystal's structure and ground state.", "The gap in r²SCAN is typically 20 to 30% too narrow, by our tests."], "structure": {"cell": {"a": 4.093, "b": 13.878, "c": 10.278}, "sites": [["Ba", "4c", 0, 0.2558, 0.25], ["Au", "4c", 0, 0.5351, 0.25], ["Sc", "4a", 0, 0, 0], ["Se", "8f", 0, 0.3662, 0.5404], ["S", "4c", 0, 0.9291, 0.25]], "relaxed_in": "r²SCAN", "starting_structure": "a calculated one from the Open Quantum Materials Database"}, "values": {"electron_mass_mₑ": 1.0, "electron_masses_by_direction_mₑ": {"along a": 0.5, "along c": 1.9, "along b": 2.1}, "electron_density_of_states_mass_mₑ": 1.1, "effective_density_of_conduction_states_at_300_K_per_cm3": 3e+19, "conduction_bottom_at": "zone-boundary point k = (0, 1, 0)", "distance_to_the_next_conduction_band_eV": 0.01, "hole_mass_mₑ": 0.61, "hole_masses_by_direction_mₑ": {"along a": 0.3, "along c": 1.1, "along b": 1.7}, "hole_density_of_states_mass_mₑ": 0.73, "effective_density_of_valence_states_at_300_K_per_cm3": 1.6e+19, "valence_top_at": "Γ", "distance_to_the_next_valence_band_eV": 0.18}, "ground_state": {"method": "r²SCAN", "program": "dft", "energy_above_hull_meV_per_atom": 93, "magnetic_order": "none"}, "run_times": {"this_property": ["r²SCAN single point with band energies (12 atoms, 48 k-points, bands at 42 k-points): 21 s on 4 vCPUs (AMD EPYC).", "r²SCAN single point with band energies, 5 runs (12 atoms, 48 k-points): from 12 s (bands at 95 k-points) to 23 s (bands at 320 k-points) on 16 vCPUs (AMD EPYC), summing to 88 s.", "BoltzTraP2, band interpolation and Boltzmann transport (12 atoms, 5 bands, 491 irreducible k-points): 9 s on 4 vCPUs (Intel Xeon).", "Together these used 25 vCPU-minutes."]}}